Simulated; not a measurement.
{"formula": "Ca2PdAl3", "space_group": "R-3m", "property": "orbital make-up of the electronic states", "method": {"name": "r²SCAN, with Löwdin's projections of the states", "program": "our DFT code", "known_error": "In our tests on 61 crystals, our DFT code and VASP agreed within 0.05 eV on a centre and 1 point on a share nine times in ten, but another choice of orbitals often changes a share by 10 to 60% of itself, and typically moves a centre by 0.1 eV, or by 0.3 for an early metal's d and 0.7 for a metal's p."}, "notes": ["Our DFT code projects the states on free atoms' orbitals, made orthogonal by Löwdin's method, and our own script averages over energy, so counts and shares are approximate.", "A shell's centre is the mean energy of the middle 80% of its filled states, over all its element's atoms, and its marks are the means around their 10% and 90% points. Its count includes its share of the bonds, so a formally empty shell has one too.", "Energies are from the Fermi level, and states are counted down to −12 eV, or −17 for Al 3p. A shell may have gaps between its marks, so its centre is a mean and needn't be a level. Weight in a distant band can pull a mark far out, and the centre too.", "Densities of states are of both spins, and are converged to about 5%, except beside narrow peaks and in dips. Those at the Fermi level are averaged over about 0.1 eV, so beside a steep edge they take in its tail.", "The rest of the states lies in shells that aren't named, such as most elements' outer s, or in no orbital, as between the atoms. Most metals' empty p shells aren't projected on, so their neighbours' counts and shares take in part of that weight.", "The empty d shell of Ca is projected on for the shares, and not for the counts.", "The d shell of Ca is wide enough to take in part of the neighbours' states, so its weight at the Fermi level can be too high."], "values": {"filled_shells": {"Pd 4d": {"electrons_per_atom": 9.4, "centre_eV": -3.34, "lower_mark_eV": -4.3, "upper_mark_eV": -2.1}, "Al 3p": {"electrons_per_atom": 2.7, "centre_eV": -2.64, "lower_mark_eV": -6.3, "upper_mark_eV": -0.5}}, "states_at_the_fermi_level_per_eV_per_atom": 0.47, "mean_states_per_eV_per_atom_in_ranges_from_the_fermi_level": {"−1.5 to 0 eV": 0.47, "−0.3 to 0 eV": 0.47, "0 to 0.3 eV": 0.42, "0 to 1.5 eV": 0.47}, "shares_at_the_fermi_level_percent": {"Al 3p": 46, "Ca 3d": 30, "Pd 4d": 7, "the rest": 16}, "states_at_the_fermi_level_per_eV_per_atom_of_its_element": {"Ca 3d": 0.43, "Pd 4d": 0.2, "Al 3p": 0.44}}, "structure": {"cell": {"a": 5.547, "c": 13.561}, "sites": [["Ca", "6c", 0, 0, 0.374], ["Pd", "3a", 0, 0, 0], ["Al", "9d", 0.5, 0, 0.5]], "relaxed_in": "r²SCAN", "starting_structure": "a calculated one from the Alexandria database"}, "ground_state": {"method": "r²SCAN", "program": "our DFT code", "energy_above_hull_meV_per_atom": 34, "magnetic_order": "none"}, "notes_on_the_results": {"notes": ["Within 1.5 eV of the Fermi level the density of states, per eV and atom and averaged over about 0.1 eV, is highest (0.61) at +1.45 eV. Within 1.5 eV of the Fermi level it is lowest (0.36) at −0.45 eV.", "The remaining notes are on the crystal's structure and ground state.", "The crystal lies 34 meV per atom above another structure of this formula, one from Alexandria in space group P6_3/mmc."]}, "run_times": {"this_property": ["Our DFT code, r²SCAN single point with density of states, 2 runs (6 atoms, 8×8×8 k-mesh, 15×15×15 k-mesh for the density of states): 6 to 12 s each on 16 vCPUs.", "Of these, the runs added for the analysis of the shells (methods run: r²SCAN) used 3.2 vCPU-minutes.", "Of these, the runs added for the analysis of the Fermi level (methods run: r²SCAN) used 96 vCPU-seconds.", "A calculation may also rest on runs that weren't added for it."]}}